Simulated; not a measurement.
{"formula": "PtRhTe3", "space_group": "R-3m", "property": "electric field gradients and quadrupole couplings", "method": {"name": "r²SCAN+rVV10", "program": "dft", "known_error": "These runs use's own PAW data, which differ from the ground state's."}, "notes": ["The gradients are for atoms at rest. Vzz is the tensor's principal value of largest size. A site's number counts its element's sites in the structure's order.", "Spin–orbit coupling is left out, which can move the gradients at and beside Pt and Te. In our tests it moved some heavy elements' by next to nothing, and Bi's in Bi₂Se₃ by over half.", "We haven't compared a gradient at Pt with measurement, so the known error doesn't cover it."], "caution": "Some of these results are doubtful; see the notes after them.", "values": {"sites": {"Pt": {"Vzz_1e21_V_per_m2": 3.71, "asymmetry": 0.0, "Vzz_axis": "along c"}, "Rh": {"Vzz_1e21_V_per_m2": 2.21, "asymmetry": 0.0}, "Te1": {"Vzz_1e21_V_per_m2": 4.29, "asymmetry": 0.0}, "Te2": {"Vzz_1e21_V_per_m2": 6.3, "asymmetry": 0.0}, "Te3": {"Vzz_1e21_V_per_m2": -7.92, "asymmetry": 0.0}}}, "structure": {"cell": {"a": 3.945, "c": 52.447}, "sites": [["Pt", "6c", 0, 0, 0.1526], ["Rh", "6c", 0, 0, 0.0511], ["Te", "6c", 0, 0, 0.2566], ["Te", "6c", 0, 0, 0.3583], ["Te", "6c", 0, 0, 0.462]], "relaxed_in": "r²SCAN+rVV10", "starting_structure": "a calculated one, made by putting other elements into a structure from the Materials Project or the Crystallography Open Database and relaxing it with the learned potential PET-OMat"}, "ground_state": {"method": "r²SCAN+rVV10", "program": "dft", "energy_above_hull_meV_per_atom": 30, "magnetic_order": "none"}, "notes_on_the_results": {"notes": ["By Löwdin's projections in the DFT code, Pt's d orbitals hold 9.00 electrons, and dxy + dx²−y² − (dxz + dyz)/2 − dz² is −0.09, with z along the axis of Vzz. These counts move charge from anions to cations, so they compare only between sites with like neighbours, and to about 0.03 electron. A positive imbalance makes Vzz more positive, but uneven p orbitals, which aren't counted, often outweigh it.", "The gradient at Pt is what is left of large parts that cancel.", "At Rh, Te1, Te2 and Te3, a coarser mesh of k-points may change the gradient by up to a quarter, or by 0.04 × 10²¹ V/m² where it is small."]}, "run_times": {"this_property": ["r²SCAN+rVV10 single point with electric field gradients (10 atoms, 1,936 k-points): 81 s on 4 vCPUs (Intel Xeon).", "r²SCAN+rVV10 single point with electric field gradients on a coarser k-mesh as a check (10 atoms, 1,024 k-points): 62 s on 4 vCPUs (Intel Xeon).", "r²SCAN+rVV10 single point (10 atoms, 400 k-points): 38 s on 4 vCPUs (AMD EPYC).", "Together these used 12 vCPU-minutes."]}}